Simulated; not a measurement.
{"formula": "Cs4TlMn3Br12", "space_group": "Im-3m", "property": "altermagnetism and spin splitting", "method": {"name": "r²SCAN+U+rVV10 (U = 1.7 eV on Mn)", "program": "dft", "known_error": "Its classing of a given order agreed with a second analysis for all 137 antiferromagnets in our tests, so it is as sure as the calculated order and structure."}, "notes": ["In the calculated order, spins are opposed in all of the Mn–Mn pairs at 5.47 Å and in none at 7.74 Å. The real crystal's pattern can be another.", "The values leave out spin–orbit coupling.", "The remaining notes are on the crystal's structure and ground state.", "In our tests on five chlorides and bromides, the gap in r²SCAN with a U was up to 1.5 eV too narrow.", "r²SCAN+U+rVV10 can choose the wrong magnetic order, or give one to a crystal that really has none."], "caution": "The crystal's structure or ground state is in some doubt; see the notes after the results.", "structure": {"cell": {"a": 10.944}, "sites": [["Cs", "8c", 0.25, 0.25, 0.25], ["Tl", "2a", 0, 0, 0], ["Mn", "6b", 0, 0.5, 0.5], ["Br", "12d", 0.25, 0, 0.5], ["Br", "12e", 0.2653, 0, 0]], "relaxed_in": "r²SCAN+U+rVV10 (U = 1.7 eV on Mn)", "starting_structure": "a calculated one from the Alexandria database"}, "values": {"is_altermagnet": false, "largest_spin_moment_within_a_sphere_μB": 4.43}, "ground_state": {"method": "r²SCAN+U+rVV10", "program": "dft", "energy_above_hull_meV_per_atom": 36, "magnetic_order": "antiferromagnetic"}, "notes_on_the_results": {"notes": ["It isn't an altermagnet, since a translation takes one spin's atoms to the other's, which makes the two spins' bands the same at every k-point. None of the orders that were searched is one.", "The remaining notes are on the crystal's structure and ground state.", "The ground state's band edges weren't searched for again with spin–orbit coupling, so its gap with that may be too wide."]}}